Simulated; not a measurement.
{"series": "Capture at the levels of Ti_i in 4H-SiC", "what_changes": "the charge", "about": "These values are gathered from the members' own records, and the series may have further members that aren't given here. A pair of members is compared in the methods that have both. The methods disagree on it if two put it in opposite orders, each by more than any stated margin, and it's otherwise too close to tell if one is within that margin. Signs are counted likewise. A percentage is null where the mean size is within the margin. Agreement between methods doesn't show that they're right.", "quantities": [{"quantity": "the level above the valence band, in eV", "methods_and_checks": ["DFT, in supercells of 120 to 224 sites, with the screened hybrid HSE06, r²SCAN with 1/ε∞ of exact exchange (DD-r²SCAN), the middle-range hybrid HISS and plain r²SCAN. Each has its own band edges and its own curves, along the line between the two charges' minima. A small v is a vacancy. HSE06's levels passed their lab check, missing 55 measured ones, mostly in Si, Ge and GaN, by 0.13 eV on average (10% of the gap), while HISS's and r²SCAN's failed it. HSE06's differences within a host missed by 0.14 eV, nearly their own mean size, its only three in oxides were about 0.4 eV too shallow, and no gate oxide or silicon nitride was checked."], "members": [{"member": "(+4/+3)", "note": "Its own record has further notes. It's outside the gap in r²SCAN.", "HSE06": 0.18, "DD-r²SCAN": 0.29, "HISS": 0.21, "r²SCAN": -0.05}, {"member": "(+3/+2)", "note": "Its own record has further notes.", "HSE06": 0.75, "DD-r²SCAN": 0.79, "HISS": 0.9, "r²SCAN": 0.38}, {"member": "(+2/+1)", "HSE06": 1.91, "DD-r²SCAN": 2.04, "HISS": 2.29, "r²SCAN": 1.49}, {"member": "(+1/0)", "note": "Its own record has further notes.", "HSE06": 2.8, "HISS": 3.33, "r²SCAN": 2.31}]}, {"quantity": "the mean of the two charges' relaxation energies, in eV", "methods_and_checks": ["DFT, in supercells of 120 to 224 sites, with the screened hybrid HSE06, r²SCAN with 1/ε∞ of exact exchange (DD-r²SCAN), the middle-range hybrid HISS and plain r²SCAN. Each has its own band edges and its own curves, along the line between the two charges' minima. A small v is a vacancy. These missed their lab check: 20 in HSE06, mostly in GaN, were too large by 0.17 eV on average (53% of their mean), as an offset and not a factor, though changes within a host were good to 28%."], "members": [{"member": "(+4/+3)", "note": "Its own record has further notes.", "HSE06": 0.46, "DD-r²SCAN": 0.46, "HISS": 0.51, "r²SCAN": 0.4}, {"member": "(+3/+2)", "note": "Its own record has further notes.", "HSE06": 0.41, "DD-r²SCAN": 0.41, "HISS": 0.46, "r²SCAN": 0.36}, {"member": "(+2/+1)", "HSE06": 0.33, "DD-r²SCAN": 0.35, "HISS": 0.35, "r²SCAN": 0.33}, {"member": "(+1/0)", "note": "Its own record has further notes.", "HSE06": 0.27, "DD-r²SCAN": 0.28, "HISS": 0.31, "r²SCAN": 0.24}], "agreement": {"margin": 0.03, "all methods": {"on_each_member's_sign": {"agree": 4, "disagree": 0}, "on_each_pair's_order": {"agree": 5, "disagree": 0}}, "DD-r²SCAN against HSE06": {"on_each_member's_sign": {"agree": 4, "disagree": 0}, "on_each_pair's_order": {"agree": 6, "disagree": 0}, "mean_difference": 0.0075, "mean_absolute_difference_in_changes_between_members_as_percent_of_their_mean_size": 10.8}, "HISS against HSE06": {"on_each_member's_sign": {"agree": 4, "disagree": 0}, "on_each_pair's_order": {"agree": 6, "disagree": 0}, "mean_difference": 0.04, "mean_absolute_difference_as_percent_of_the_mean_size": 10.9, "mean_absolute_difference_in_changes_between_members_as_percent_of_their_mean_size": 15.4}, "r²SCAN against HSE06": {"on_each_member's_sign": {"agree": 4, "disagree": 0}, "on_each_pair's_order": {"agree": 5, "disagree": 0}, "mean_difference": -0.035, "mean_absolute_difference_as_percent_of_the_mean_size": 9.5, "mean_absolute_difference_in_changes_between_members_as_percent_of_their_mean_size": 30.8}}}, {"quantity": "the classical barrier to capturing an electron, in eV, where the level is in the gap and the curves give one under 2.5", "methods_and_checks": ["DFT, in supercells of 120 to 224 sites, with the screened hybrid HSE06, r²SCAN with 1/ε∞ of exact exchange (DD-r²SCAN), the middle-range hybrid HISS and plain r²SCAN. Each has its own band edges and its own curves, along the line between the two charges' minima. A small v is a vacancy. These missed their lab check: half of 16 in HSE06 were 0.12 to 2.3 eV where the measured activation energy is under 0.09, so a high one doesn't show that the real capture is slow."], "members": [{"member": "(+4/+3)", "note": "Its own record has further notes. HSE06's is over 2.5."}, {"member": "(+3/+2)", "note": "Its own record has further notes. HSE06's and r²SCAN's rest on an extended curve."}, {"member": "(+2/+1)", "note": "DD-r²SCAN's and r²SCAN's rest on an extended curve."}, {"member": "(+1/0)", "note": "Its own record has further notes. HSE06's, DD-r²SCAN's, HISS's and r²SCAN's rest on an extended curve.", "HSE06": 0.01, "DD-r²SCAN": 0.07, "HISS": 0.0, "r²SCAN": 0.01}]}, {"quantity": "the classical barrier to capturing a hole, in eV, where the level is in the gap and the curves give one under 2.5", "methods_and_checks": ["DFT, in supercells of 120 to 224 sites, with the screened hybrid HSE06, r²SCAN with 1/ε∞ of exact exchange (DD-r²SCAN), the middle-range hybrid HISS and plain r²SCAN. Each has its own band edges and its own curves, along the line between the two charges' minima. A small v is a vacancy. These missed their lab check: half of 16 in HSE06 were 0.12 to 2.3 eV where the measured activation energy is under 0.09, so a high one doesn't show that the real capture is slow."], "members": [{"member": "(+4/+3)", "note": "Its own record has further notes.", "HSE06": 0.04, "DD-r²SCAN": 0.02, "HISS": 0.05}, {"member": "(+3/+2)", "note": "Its own record has further notes. HSE06's, DD-r²SCAN's, HISS's and r²SCAN's rest on an extended curve.", "HSE06": 0.09, "r²SCAN": 0.0}, {"member": "(+2/+1)", "note": "r²SCAN's rests on an extended curve."}, {"member": "(+1/0)", "note": "Its own record has further notes. HSE06's is over 2.5."}]}]}